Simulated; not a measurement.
{"material": "amorphous Si₅₇B₂₃La₂₀ oxide", "nominal_atomic_percent": {"B": 8.26, "La": 7.18, "O": 64.09, "Si": 20.47}, "how_its_cells_were_made": "The learned potential PET-MAD-S 1.6 cooled 6 melts of about 103 atoms (starting temperature 3800 to 4400 K) at 100 to 120 K/ps, with its pressure corrected to DFT's, to 45% of their starting temperature, and then to 300 K in a few ps. VASP, in r²SCAN+rVV10 without spin, then relaxed each glass's atoms and volume at 0 K. Springs kept the hot anions from pairing. So fast a quench leaves more disorder than a real glass has, and the composition may really crystallise or unmix.", "caution": "Some of these results are doubtful; see the notes after them.", "cells": 6, "density": {"method": "The volume that VASP's r²SCAN+rVV10 gave after the learned potential's quench.", "known_error": "It was 4% from the measured density (root mean square) in 45 oxide glasses and dense films.", "g_per_cm3": 3.25}, "thermal_conductivity": {"method": "Calculated by the harmonic theory of Allen and Feldman, in r²SCAN+rVV10 without spin, by our plane-wave PAW DFT code. That relaxed each cell's atoms again at its volume, to 0.003 eV/Å, and found its force constants by perturbation theory, at 500 eV and Γ. They were interpolated to 4×4×4 wavevectors, with the long-ranged forces of the Born charges. A mode's diffusivity sums its couplings to the others by the heat flux, and we gave that sum's delta function a Gaussian's standard deviation of 1.4 meV, which is four spacings of the lower half of the modes. The modes have Bose–Einstein statistics, and the structure is frozen at every temperature. Anharmonicity, the long free paths of sound waves, any electrons' heat and a film's interfaces are left out.", "known_error": "It usually reads low, and it failed its check on films. For about 55 bulk oxide glasses at room temperature, it gave a median 0.8 of the measured value, and 0.65 to 1.1 for eight in ten. About a quarter of those were measured as diffusivities, which we multiplied by our own heat capacities. For 19 oxide and nitride films the median was 0.8 too, but that range was 0.5 to 1.6, and it predicted the changes between one laboratory's films no better than assuming none. In–Zn and In–Ga–Zn oxides read 0.45 to 0.75, and no oxide of Hf or Zr could be checked. Other temperatures are nearly unchecked, and the cold values can be much lower still, as Si₃N₄'s was at 100 K.", "numerical_tests": "In tests on three to fourteen oxide cells each, other k-points, a higher cutoff or HSE06 moved the value at 300 K by under 2%. Twice the atoms moved Al₂O₃'s by 2%, and SiO₂'s by −1 ± 8%. VASP's force constants, with our own sum, agreed within 3% in two cells.", "cautions": ["Some of these results are doubtful; see the notes after them."], "at_300_k_w_per_m_k": 0.649, "its_standard_error_over_the_cells": 0.01, "by_cell_at_300_k_w_per_m_k": {"1": 0.695, "2": 0.614, "3": 0.683, "4": 0.611, "5": 0.658, "6": 0.634}, "thermal_diffusivity_at_300_k_mm2_per_s": 0.351, "by_temperature_w_per_m_k": {"100 K": 0.356, "150 K": 0.468, "200 K": 0.547, "250 K": 0.605, "300 K": 0.649, "400 K": 0.712, "500 K": 0.753, "600 K": 0.78}, "notes_on_the_results": {"cautions": ["In cells 3 and 4, some interpolated modes away from Γ are imaginary, and are left out."]}}, "minimum_thermal_conductivity": {"method": "Cahill and Pohl's formula, for comparison, with the speeds of sound from Voigt's averages of VASP's r²SCAN+rVV10 elastic constants. For those a learned potential proposed how the ions follow a strain.", "known_error": "For about 75 oxides and nitrides, the value at 300 K was a median 1.0 times the measured one, and 0.7 to 1.6 for eight in ten. Such cells' Young's moduli average about a fifth under the measured ones, so the speeds are probably a tenth low.", "longitudinal_and_transverse_speeds_km_per_s": [4.69, 2.61], "at_300_k_w_per_m_k": 0.87, "at_high_temperature_w_per_m_k": 0.96}, "thermodynamics": {"method": "Our harmonic sums over the same r²SCAN+rVV10 modes of our DFT code, at constant volume.", "known_error": "They weren't checked against measurements. They leave out anharmonicity, expansion, the glass transition and the configurational entropy.", "heat_capacity_j_per_g_k": {"100 K": 0.232, "150 K": 0.341, "200 K": 0.431, "250 K": 0.506, "300 K": 0.569, "400 K": 0.665, "500 K": 0.732, "600 K": 0.777}, "vibrational_entropy_at_300_k_j_per_k_and_mole_of_atoms": 16.2, "zero_point_energy_mev_per_atom": 99.7}, "vibrations": {"method": "Our sums over the same harmonic r²SCAN+rVV10 modes and Allen–Feldman diffusivities of our DFT code, with the cells pooled. A participation ratio is 1 where all atoms share a mode's energy equally.", "known_error": "They weren't checked against measurements. In four cells of various glasses, VASP's wavenumbers agreed within about 5 cm⁻¹ (root mean square). So small a cell describes the lowest band poorly, and overstates a localised mode's participation ratio.", "columns": ["per cent of the modes", "their mean diffusivity in mm²/s", "per cent of the conductivity at 300 K", "their mean participation ratio at Γ", "per cent of the infrared intensity at Γ, by the Born charges of every cell"], "by_wavenumber_per_cm": {"0 to 100": [8.9, 0.643, 26.1, 0.25, 0.5], "100 to 200": [13.9, 0.434, 26.8, 0.37, 2.4], "200 to 300": [11.6, 0.335, 16.0, 0.39, 3.0], "300 to 400": [11.2, 0.296, 12.2, 0.4, 4.0], "400 to 500": [10.4, 0.271, 9.1, 0.4, 8.0], "500 to 600": [6.5, 0.179, 3.2, 0.29, 3.9], "600 to 700": [5.4, 0.142, 1.7, 0.22, 3.3], "700 to 800": [5.8, 0.179, 1.8, 0.23, 4.2], "800 to 900": [3.9, 0.088, 0.5, 0.14, 5.2], "900 to 1000": [5.9, 0.134, 0.8, 0.15, 16.3], "1000 to 1100": [7.4, 0.21, 1.2, 0.18, 23.8], "1100 to 1200": [4.4, 0.193, 0.5, 0.11, 8.5], "1200 to 1300": [1.7, 0.105, 0.1, 0.05, 4.2], "1300 to 1400": [1.3, 0.079, 0.0, 0.04, 4.7], "1400 to 1500": [1.4, 0.127, 0.0, 0.05, 5.8], "1500 to 1600": [0.3, 0.123, 0.0, 0.02, 1.7], "1900 to 2000": [0.1, 0.028, 0.0, 0.02, 0.3]}}, "dielectric_response": {"method": "Perturbation theory in r²SCAN+rVV10 by our DFT code, on a shifted 2×2×2 mesh, with the ions' part from the harmonic modes at Γ. One soft mode can dominate that part in a cell, so these are medians over every cell.", "known_error": "These weren't themselves checked against measurements. In 356 oxide cells both constants were a median 2% above those of a method in VASP, whose static constant erred by about 25% against measured oxides. That one was 1.6 to 1.8 times too high for five of nine films with much La or Zr, and only 0.4 to 0.6 of the four highest measured constants, those of Nb₂O₅, SrTa₂O₆, LaLuO₃ and a bismuth borate.", "electronic_dielectric_constant": 2.63, "static_dielectric_constant": 7.72, "mean_born_charges_e": {"B": 2.23, "La": 3.87, "O": -1.77, "Si": 3.27}}, "notes_on_the_results": {"caution": ["In these cells, as last relaxed in r²SCAN+rVV10 by our DFT code, boron has only two neighbours within 2 Å at 1 of 51 sites. The learned potential's fast quench often leaves such atoms, which a real glass needn't have. In r²SCAN+rVV10, cells with them typically have a harmonic mode at 1,800 to 2,100 cm⁻¹, which cells without them lack."]}, "run_times": ["r²SCAN+rVV10 relaxation, perturbation theory with a field and Allen–Feldman sums in our DFT code, 6 runs (103 atoms): 433 to 631 s each on 16 vCPUs (AMD EPYC)."]}